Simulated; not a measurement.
{"fragment": "SiH2Cl2", "formula": "SiH2Cl2", "covered_by": "O*, 12 in the cell, or 12.3 a nm²", "face": "CsCl-type RuSi(110)", "about": "Part of a network of reactions for the thermal atomic layer deposition of RuSi on itself. The slab was cut from the crystal at rev-vdW-DF2's lattice (a = 2.931 Å), and is 6.3 Å thick, with its lowest 50% of atoms held and Ru and Si outermost. In rev-vdW-DF2 it had the lowest surface energy of 8 endings of 5 low-index faces that aren't polar, each in its smallest cell, at chemical potentials midway between those of the film's equilibria with its two neighbouring solids. In rev-vdW-DF2's tests of this slab with Cl, CO and an adatom, a finer k-mesh than the energies' moved an energy of adsorption by up to 0.03 eV (1.5%), a wider cell (where the site was the same) by 0.02 eV (1.1%), and more held layers by 0.04 eV (2.2%), where the percentages are of those energies' mean size. The film is taken to be this form of the crystal, though it may grow in another, or be amorphous.", "method": "Plane-wave PAW DFT in our DFT code. rev-vdW-DF2 made the structures and vibrations, from starts that learned potentials proposed, and r²SCAN+rVV10, optB88-vdW and RPBE are single points on those structures. optB88-vdW is close kin to rev-vdW-DF2, so their agreement shows little. RPBE has no dispersion, so it binds large fragments too weakly, to the slab and to each other. A star marks what is adsorbed. Energies are electronic, with no zero-point energy unless they say so. PET-MAD ran with D3 dispersion. The slab is Ru32Si32, with its lowest 32 atoms held, in a cell of 0.97 nm² by 25 Å, with a dipole correction. Its k-mesh is 2×2 shifted for structures and 3×3 for energies, which are extrapolated from a Gaussian smearing of 0.2 eV. Each energy had a search for lower electronic states. rev-vdW-DF2's also tested for a magnet, and the other methods have spin only where it found one. In a bond or a structure the slab's atoms are marked (s) and the layer's (l), and z is from the slab's highest atom under the layer alone. Atoms count as bonded within 1.22 times the sum of their covalent radii plus 0.1 Å, and hollows of different stacking aren't told apart. Wavenumbers are with the slab held still, so by the reduced mass the stretch of a bond to one of its atoms is too low, by up to about half where that atom is much the lighter. The layer is held still too, so the stretch of a heavy atom's bond to one of its light atoms can be several times too low. The layer's copies are spectators, and whatever the equation names is added to them. Every structure has that same count, which stay whole on the slab but are arranged anew, and its energy is taken against the layer alone, as its own search arranged it, which needn't be the lowest way. What is added can squeeze the spectators into the rest of a small cell, which can cost more than on a wide face at this coverage. Only a metal atom that is added, bare or in a complex, may bond to spectators, and not if one of its ligands is their like. Any other bond to one counts as another species, and so as another step. Whether such a layer would form, or last at a process's temperature, isn't tested here.", "the_layer_alone_in_rev-vdW-DF2": {"copies_by_their_bonds": {"O to 2 Si": 6, "O to 2 Ru and 1 Si": 4, "O to 1 Ru and 2 Si": 2}, "it_rebuilds_the_face": "It moves atoms of the slab by up to about 1.5 Å."}, "known_errors": ["Against 9 binding energies of H, O and small molecules on Ru, Rh and Ir, derived from measurements, the mean absolute error was 0.33 eV (29% of the mean size) in rev-vdW-DF2, 0.49 (43%) in r²SCAN+rVV10, 0.33 (29%) in optB88-vdW and 0.29 (25%) in RPBE. In rev-vdW-DF2, all of them were too strong. RPBE's error is mostly that of NH₃ and two alkanes, which it binds too weakly or not at all. In rev-vdW-DF2, 7 differences between them of over 0.2 eV (0.61 on average) were 25% off, and 100% had the right sign. So rev-vdW-DF2 missed our pass mark (0.2 eV and 25%, with differences under 50% off and 85% right in sign). Trends between faces are barely tested. No measured case had a halogen, a precursor or a large ligand, or was on Mo or a compound.", "That check is of clean faces. Among spectators only two values were checked, water's binding among O on Ru and CO's barrier to burning among O on Rh (with 0.44 of a layer, against the measured 0.5), and the mean absolute error was 0.18 eV (20% of the mean size) in rev-vdW-DF2, 0.33 (37%) in r²SCAN+rVV10, 0.18 (21%) in optB88-vdW and 0.27 (30%) in RPBE. These are too few for a pass.", "A lower arrangement may exist. A fragment that is no step's reactant has seldom had such a start.", "Of 161 random states and tops on covered faces, a search twice as long from another seed found one lower by over 0.1 eV for 29 (18%), by 1.12 eV at most, and only a higher one for 25. It found one for 1 of the 2 that had none.", "In 14 random cases with no spin in the narrower cells, VASP's r²SCAN+rVV10 gave the saddles' heights over their two ends within 0.008 eV of this program's on average (1.0% of their mean size), and 0.04 eV at worst."], "search": "The learned potential PET-MAD relaxed 112 starts, and then 96 changes to the lowest. The starts brought the free molecule down onto the layer or into a hole in it, or took its poses from the clean face, so a lower form may lie behind a barrier. Some were set aside, as it broke up (27 starts); it bonded to a spectator (8 starts); one of the slab's atoms left its site (3 starts); two spectators came within bonding distance (1 start). Another learned potential relaxed the lowest again. DFT relaxed 6 of the proposed structures.", "reaction": "SiH2Cl2(g) → SiH2Cl2*", "its_energy_eV": {"covered": {"rev-vdW-DF2": -0.41, "r²SCAN+rVV10": -0.47, "optB88-vdW": -0.55, "RPBE": 0.22, "range": "0.77 eV, 187% of their mean size (0.14 eV without RPBE)", "signs": "differ, but only by RPBE's"}, "clean": {"rev-vdW-DF2": -1.69, "r²SCAN+rVV10": -1.89, "optB88-vdW": -1.51, "RPBE": -0.79}}, "rise_from_the_clean_face_eV": {"rev-vdW-DF2": 1.28, "r²SCAN+rVV10": 1.42, "optB88-vdW": 0.96, "RPBE": 1.01, "range": "0.46 eV, 39% of their mean size (0.46 eV without RPBE)", "signs": "agree"}, "in_rev-vdW-DF2": {"bonded": "it lies clear of the slab", "bonded_on_the_clean_face": "Si to 2 Ru; H to 1 Ru (×2)", "bonds_to_the_slab_Å": "none, and the nearest contact is 3.35 Å", "own_bonds_Å": {"Cl1–Si2": 2.06, "Si2–H3": 1.48, "Si2–H4": 1.48, "Si2–Cl5": 2.06}, "bader_charge_e": 0.01, "bader_charges_e": {"Cl1": -0.74, "Si2": 2.75, "H3": -0.63, "H4": -0.63, "Cl5": -0.74}, "work_function_eV": {"the_layer_alone": 5.86, "with_it": 5.75}, "wavenumbers_cm-1": "17 24 35 50 56 87 177 494 551 575 686 836 925 2204 2222", "to_the_nearest_spectators_Å": ["H4–O(l) 2.86", "H4–O(l) 3.36", "Si2–O(l) 3.37"], "structure_Å": "Cl1 0.00 0.00 3.14; Si2 1.66 -1.20 3.02; H3 2.34 -1.20 4.34; H4 2.53 -0.72 1.92; Cl5 1.11 -3.15 2.60; O(l) 1.83 1.27 -0.02; O(l) 4.83 0.06 -0.39; O(l) 0.20 -1.17 -0.02"}, "notes": ["SiH2Cl2* is bound differently on the clean face (Si to 2 Ru; H to 1 Ru (×2)), so the two faces' values are of unlike states."], "doubts": ["Some of these results are doubtful; see the notes after them."], "notes_on_the_results": {"doubts": ["SiH2Cl2*, with the layer, moves an atom of the slab by about 1.54 Å, so it doesn't simply lie on the face as that was cut.", "On PET-MAD 38 of 112 starts of SiH2Cl2* broke up, so it may split where it reaches the slab, as most of those starts put it in a ready hole in the layer. Its state is only the lowest that stayed whole.", "In rev-vdW-DF2 1 of 2 starts of SiH2Cl2* on the clean face didn't stay as they were. The lowest of those became SiHCl2* + H*, 0.47 eV above the given state, which may be short-lived.", "On PET-MAD 55 of 112 starts of SiH2Cl2* on the clean face broke up, so it may split as it lands. Its state is only the lowest that stayed whole."]}, "run_times": ["a search for a fragment's layers with the learned potential PET-MAD (84 atoms): 2,364 s on 16 vCPUs (AMD EPYC).", "anneals by molecular dynamics, and relaxations with a learned potential, and not DFT (76 atoms): 105 s on one shared H100.", "relaxations with a learned potential, and not DFT, 2 runs (76 to 81 atoms): 3 s each on one shared H100.", "rev-vdW-DF2 relaxation of a slab in our DFT code, 10 runs (76 to 81 atoms): 36 to 466 s each on 16 vCPUs (AMD EPYC, Intel Xeon).", "rev-vdW-DF2 single point on a slab in our DFT code, with a search for lower electronic states, 4 runs (76 to 81 atoms): 23 to 358 s each on 16 vCPUs (AMD EPYC, Intel Xeon).", "a search for a fragment's poses with the learned potential PET-MAD (69 atoms): 627 s on 16 vCPUs (AMD EPYC).", "a search for a fragment's poses among spectators with the learned potential PET-MAD (81 atoms): 565 s on 16 vCPUs (AMD EPYC).", "r²SCAN+rVV10 single point on a slab in our DFT code, with a search for lower electronic states, 2 runs (76 to 81 atoms): 94 to 127 s each on 16 vCPUs (AMD EPYC, Intel Xeon).", "optB88-vdW single point on a slab in our DFT code, with a search for lower electronic states, 2 runs (76 to 81 atoms): 49 to 54 s each on 16 vCPUs (AMD EPYC, Intel Xeon).", "RPBE single point on a slab in our DFT code, with a search for lower electronic states, 2 runs (76 to 81 atoms): 26 to 46 s each on 16 vCPUs (AMD EPYC).", "rev-vdW-DF2 force constants of an adsorbate by finite differences in our DFT code (81 atoms): 1,195 s on 16 vCPUs (Intel Xeon)."]}